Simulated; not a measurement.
{"formula": "Cs2H6TeO6Cl2", "space_group": "P2_1/c", "property": "phonon spectrum", "method": {"name": "harmonic phonons by finite displacements in r²SCAN", "program": "The DFT code for the forces and phonopy 4.13 for the interpolation, with our own scripts for the force constants and sums", "known_error": "In our tests of r²SCAN on insulators without moments, the highest optical frequency at Γ, without any longitudinal shift, was typically 1.3% from the measured one (91 crystals) and the entropy at 298 K 1.2% (62), with nine in ten within about 6 and 4%, but one soft polar mode was 30% too low."}, "notes": ["The force constants are from frozen waves at 8 distinct wavevectors, on a superlattice that is at least 12 Å across.", "The LO–TO splitting is from Born charges and ε∞ found by perturbation theory with r²SCAN.", "The optical frequencies at Γ are without the shift of the longitudinal modes.", "The sums over the modes are given whether or not the crystal survives to each temperature, and leave out anharmonicity and thermal expansion.", "An instability between the calculated wavevectors could be missed, as could a weak one to a uniform strain.", "The Debye temperature is that of a Debye spectrum with the same mean frequency, and can lie far from the usual one, which rests on the sound waves.", "The dispersion's lines are in the reciprocal axes of the conventional cell, and run from Γ up to the wave that doubles the primitive cell. A point with * is interpolated, which is least sure for the lowest branches, and can make a real mode imaginary. At ζ = 0 the longitudinal modes have their shift for that direction. Only the lowest and the highest modes are listed, and … stands for the rest.", "Wavevectors q are in the reciprocal axes of the conventional cell.", "The values leave out spin–orbit coupling.", "The remaining notes are on the crystal's structure and ground state.", "The gap in r²SCAN is typically 20 to 30% too narrow, by our tests."], "structure": {"cell": {"a": 6.282, "b": 11.191, "c": 7.923, "beta": 107.83}, "sites": [["Cs", "4e", 0.2417, 0.1301, 0.5577], ["H", "4e", 0.1556, 0.6429, 0.3315], ["H", "4e", 0.2188, 0.6534, 0.6999], ["H", "4e", 0.3821, 0.0795, 0.0744], ["Te", "2a", 0, 0, 0], ["Cl", "4e", 0.3774, 0.6692, 0.1877], ["O", "4e", 0.0168, 0.6406, 0.3654], ["O", "4e", 0.1733, 0.5723, 0.7213], ["O", "4e", 0.2643, 0.0674, 0.9613]], "relaxed_in": "r²SCAN", "starting_structure": "a measured one from the Crystallography Open Database"}, "values": {"has_imaginary_modes": false, "highest_frequency_cm-1": 3487, "optical_frequencies_at_gamma_cm-1": [37, 40, 42, 43, 48, 49, 50, 54, 54, 57, 60, 67, 68, 74, 82, 88, 89, 97, 98, 111, 113, 114, 114, 118, 121, 122, 122, 133, 133, 140, 150, 181, 185, 200, 202, 234, 234, 249, 257, 305, 317, 318, 323, 323, 324, 326, 329, 335, 337, 345, 345, 524, 525, 584, 586, 596, 599, 599, 606, 606, 617, 627, 628, 630, 631, 632, 638, 638, 638, 649, 655, 663, 666, 680, 685, 1055, 1070, 1073, 1080, 1083, 1086, 1093, 1096, 1099, 1110, 1113, 1116, 3284, 3286, 3287, 3292, 3420, 3426, 3427, 3456, 3467, 3470, 3474, 3478], "highest_longitudinal_frequency_at_gamma_cm-1": 3487, "frequencies_at_zone_boundary_cm-1": {"q = (0, 1/2, 0)": [20, 20, 27, 27, 41, 41, 44, 44, 50, 50, 53, 53, 59, 59, 69, 69, 78, 78, 90, 90, 99, 99, 105, 105, 114, 114, 119, 119, 126, 126, 141, 141, 150, 150, 180, 180, 204, 204, 234, 234, 253, 253, 316, 316, 318, 318, 324, 324, 328, 328, 341, 341, 345, 345, 529, 529, 585, 585, 598, 598, 603, 603, 611, 611, 627, 627, 630, 630, 636, 636, 643, 643, 655, 655, 664, 664, 690, 690, 1060, 1060, 1079, 1079, 1086, 1086, 1095, 1095, 1106, 1106, 1115, 1115, 3286, 3286, 3291, 3291, 3424, 3424, 3456, 3456, 3468, 3468, 3476, 3476], "q = (0, 0, 1/2)": [31, 31, 32, 32, 42, 42, 50, 50, 53, 53, 56, 56, 60, 60, 64, 64, 73, 73, 89, 89, 99, 99, 104, 104, 116, 116, 121, 121, 127, 127, 133, 133, 146, 146, 184, 184, 202, 202, 235, 235, 251, 251, 311, 311, 323, 323, 325, 325, 328, 328, 335, 335, 345, 345, 526, 526, 586, 586, 599, 599, 600, 600, 615, 615, 626, 626, 630, 630, 631, 631, 646, 646, 661, 661, 668, 668, 685, 685, 1066, 1066, 1078, 1078, 1085, 1085, 1096, 1096, 1108, 1108, 1113, 1113, 3286, 3286, 3294, 3294, 3423, 3423, 3439, 3439, 3476, 3476, 3478, 3478], "q = (0, 1/2, 1/2)": [33, 33, 37, 37, 44, 44, 44, 44, 53, 53, 58, 58, 61, 61, 66, 66, 70, 70, 87, 87, 98, 98, 110, 110, 114, 114, 123, 123, 125, 125, 137, 137, 139, 139, 186, 186, 201, 201, 235, 235, 251, 251, 310, 310, 322, 322, 324, 324, 328, 328, 337, 337, 345, 345, 526, 526, 587, 587, 599, 599, 599, 599, 612, 612, 629, 629, 629, 629, 636, 636, 638, 638, 662, 662, 667, 667, 688, 688, 1067, 1067, 1078, 1078, 1084, 1084, 1095, 1095, 1108, 1108, 1113, 1113, 3288, 3288, 3291, 3291, 3427, 3427, 3435, 3435, 3477, 3477, 3478, 3478], "q = (1/2, 0, 1/2)": [33, 33, 37, 37, 44, 44, 50, 50, 53, 53, 56, 56, 60, 60, 69, 69, 73, 73, 78, 78, 100, 100, 105, 105, 115, 115, 121, 121, 127, 127, 135, 135, 142, 142, 177, 177, 209, 209, 238, 238, 256, 256, 313, 313, 316, 316, 327, 327, 331, 331, 336, 336, 340, 340, 528, 528, 585, 585, 590, 590, 601, 601, 603, 603, 627, 627, 630, 630, 632, 632, 645, 645, 657, 657, 666, 666, 697, 697, 1068, 1068, 1075, 1075, 1084, 1084, 1093, 1093, 1113, 1113, 1116, 1116, 3289, 3289, 3309, 3309, 3424, 3424, 3440, 3440, 3468, 3468, 3478, 3478], "q = (1/2, 0, 0)": [35, 38, 41, 41, 42, 43, 45, 46, 48, 49, 54, 60, 60, 61, 68, 72, 72, 77, 77, 80, 96, 101, 104, 109, 110, 115, 119, 124, 125, 127, 131, 138, 138, 145, 171, 186, 206, 212, 238, 238, 255, 264, 310, 312, 314, 320, 322, 325, 328, 329, 334, 340, 341, 343, 528, 528, 583, 588, 590, 590, 595, 599, 604, 604, 624, 629, 630, 631, 632, 637, 644, 645, 646, 655, 667, 668, 694, 704, 1062, 1071, 1078, 1078, 1084, 1085, 1086, 1102, 1106, 1107, 1119, 1120, 3289, 3297, 3297, 3308, 3420, 3427, 3428, 3452, 3468, 3470, 3478, 3484], "q = (1/2, 1/2, 0)": [35, 35, 39, 39, 44, 44, 49, 49, 50, 50, 57, 57, 64, 64, 65, 65, 74, 74, 77, 77, 100, 100, 105, 105, 116, 116, 122, 122, 127, 127, 132, 132, 142, 142, 177, 177, 210, 210, 238, 238, 259, 259, 313, 313, 315, 315, 325, 325, 328, 328, 337, 337, 342, 342, 528, 528, 584, 584, 592, 592, 597, 597, 604, 604, 627, 627, 630, 630, 632, 632, 646, 646, 654, 654, 668, 668, 700, 700, 1067, 1067, 1076, 1076, 1084, 1084, 1096, 1096, 1107, 1107, 1120, 1120, 3292, 3292, 3302, 3302, 3425, 3425, 3438, 3438, 3470, 3470, 3483, 3483], "q = (1/2, 1/2, 1/2)": [37, 37, 37, 37, 46, 46, 50, 50, 50, 50, 59, 59, 59, 59, 69, 69, 74, 74, 77, 77, 99, 99, 107, 107, 113, 113, 120, 120, 124, 124, 137, 137, 141, 141, 180, 180, 208, 208, 238, 238, 256, 256, 313, 313, 314, 314, 327, 327, 331, 331, 336, 336, 340, 340, 528, 528, 585, 585, 590, 590, 601, 601, 602, 602, 627, 627, 631, 631, 631, 631, 649, 649, 658, 658, 662, 662, 698, 698, 1066, 1066, 1078, 1078, 1085, 1085, 1091, 1091, 1112, 1112, 1116, 1116, 3291, 3291, 3306, 3306, 3427, 3427, 3436, 3436, 3468, 3468, 3478, 3478]}, "dispersion_cm-1": {"(ζ, 0, 0)": {"ζ = 0": [0, 0, 0, 37, 40, 42, 43, 48, 50, 52, 54, 54, 60, 60, 68, 69, 75, 82, "…", 3456, 3467, 3470, 3478, 3481], "ζ = 1/4*": [23, 23, 34, 39, 40, 43, 43, 47, 50, 50, 54, 54, 61, 64, 68, "…", 3450, 3467, 3474, 3480, 3480], "ζ = 1/2": [35, 38, 41, 41, 41, 43, 45, 46, 48, 49, 54, 60, 60, 61, 68, "…", 3452, 3468, 3471, 3478, 3484]}, "(0, ζ, 0)": {"ζ = 0": [0, 0, 0, 37, 40, 42, 43, 48, 49, 50, 54, 54, 57, 67, 68, 69, 74, "…", 3456, 3467, 3470, 3474, 3478], "ζ = 1/4*": [10, 14, 23, 30, 38, 42, 43, 47, 51, 53, 53, 56, 58, 60, 69, "…", 3456, 3468, 3469, 3475, 3478], "ζ = 1/2": [20, 20, 27, 27, 41, 41, 44, 44, 51, 51, 53, 53, 59, 59, 69, 69, 78, 78, 90, 90, 99, 99, 105, 105, 114, 114, 119, 119, 126, 126, "…", 3291, 3291, 3424, 3424, 3456, 3456, 3468, 3468, 3476, 3476]}, "(0, 0, ζ)": {"ζ = 0": [0, 0, 0, 37, 40, 42, 43, 48, 49, 50, 54, 54, 58, 60, 67, 68, 82, "…", 3456, 3467, 3470, 3478, 3485], "ζ = 1/4*": [17, 18, 31, 40, 41, 42, 44, 46, 50, 51, 54, 55, 59, 59, 66, "…", 3448, 3470, 3475, 3478, 3482], "ζ = 1/2": [31, 31, 32, 32, 42, 42, 50, 50, 53, 53, 56, 56, 60, 60, 64, 64, 73, 73, 89, 89, 99, 99, 104, 104, 116, 116, 121, 121, 127, 127, "…", 3294, 3294, 3423, 3423, 3439, 3439, 3476, 3476, 3478, 3478]}}, "density_of_states": {"bin_width_cm-1": 200, "percent_of_modes": [35, 18, 7, 17, 0, 12, 0, 0, 0, 0, 0, 0, 0, 0, 0, 0, 4, 8]}, "mean_frequency_cm-1": 758, "mean_frequency_by_element_cm-1": {"Cs": 55, "H": 1618, "Te": 232, "Cl": 124, "O": 431}, "debye_temperature_of_the_mean_frequency_K": 1454, "widest_gap_cm-1": 2164, "branch_groups": [{"branches": 20, "range_cm-1": [0, 90], "kinetic_energy_percent": {"Cs": 57, "O": 19, "Te": 15}}, {"branches": 14, "range_cm-1": [96, 163], "kinetic_energy_percent": {"Cl": 66, "O": 24}}, {"branches": 2, "range_cm-1": [171, 186], "kinetic_energy_percent": {"O": 57, "Cl": 38}}, {"branches": 2, "range_cm-1": [200, 212], "kinetic_energy_percent": {"O": 87}}, {"branches": 2, "range_cm-1": [234, 241], "kinetic_energy_percent": {"O": 86}}, {"branches": 2, "range_cm-1": [249, 264], "kinetic_energy_percent": {"O": 90}}, {"branches": 12, "range_cm-1": [305, 345], "kinetic_energy_percent": {"O": 81}}, {"branches": 2, "range_cm-1": [524, 533], "kinetic_energy_percent": {"H": 86, "O": 13}}, {"branches": 22, "range_cm-1": [583, 704], "kinetic_energy_percent": {"O": 49, "H": 46}}, {"branches": 12, "range_cm-1": [1055, 1120], "kinetic_energy_percent": {"H": 93}}, {"branches": 4, "range_cm-1": [3284, 3327], "kinetic_energy_percent": {"H": 94}}, {"branches": 4, "range_cm-1": [3420, 3456], "kinetic_energy_percent": {"H": 94}}, {"branches": 4, "range_cm-1": [3466, 3487], "kinetic_energy_percent": {"H": 94}}], "zero_point_energy_meV_per_atom": 140.9, "vibrational_free_energy_meV_per_atom": {"50 K": 140, "100 K": 137, "200 K": 123, "298 K": 104, "600 K": 13, "1000 K": -154}, "vibrational_entropy_J_per_K_mol_atoms": {"50 K": 4.0, "100 K": 9.0, "200 K": 16.5, "298 K": 22.2, "600 K": 34.7, "1000 K": 45.2}, "isochoric_heat_capacity_J_per_K_mol_atoms": {"50 K": 5.5, "100 K": 8.9, "200 K": 13.0, "298 K": 15.7, "600 K": 19.6, "1000 K": 21.5}, "isochoric_specific_heat_at_298_K_J_per_g_K": 0.471, "mean_on_site_force_constant_N_per_m": {"Cs": 29, "H": 245, "Te": 823, "Cl": 39, "O": 396}, "rms_displacement_along_one_axis_at_298_K_Å": {"Cs": 0.168, "H": 0.2, "Te": 0.128, "Cl": 0.163, "O": 0.163}, "rms_displacement_along_one_axis_at_0_K_Å": {"Cs": 0.052, "H": 0.141, "Te": 0.04, "Cl": 0.068, "O": 0.072}, "rms_displacement_by_axis_at_298_K_Å": {"Cs": {"a": 0.184, "b": 0.159, "c": 0.161}, "H": {"a": 0.195, "b": 0.201, "c": 0.21}, "Te": {"a": 0.135, "b": 0.129, "c": 0.121}, "Cl": {"a": 0.159, "b": 0.161, "c": 0.165}, "O": {"a": 0.17, "b": 0.164, "c": 0.158}}}, "ground_state": {"method": "r²SCAN", "program": "dft", "energy_above_hull_meV_per_atom": 0, "magnetic_order": "none"}, "notes_on_the_results": {"notes": ["The zone's boundary is listed only where a wave doubles the cell. The softest mode there has 50% of its kinetic energy on Cs, 21% on Te, 16% on O and 12% on Cl, and moves the atoms mostly along c."]}, "run_times": {"this_property": ["r²SCAN single point (34 atoms, 24 k-points): 30 s on 4 vCPUs (AMD EPYC).", "r²SCAN single point, 239 runs: from 6 s (34 atoms, 24 k-points) to 25 s (68 atoms, 12 k-points) on 16 vCPUs, summing to 66 min.", "r²SCAN DFPT permittivity and Born charges with their ground state (34 atoms, 20 k-points, further k-points of its own for the field's response): 23 s on 16 vCPUs (AMD EPYC).", "phonopy, phonon spectrum and thermal properties from given force constants (34 atoms): 9 s on 4 vCPUs (AMD EPYC).", "phonopy, phonon density of states from given force constants (34 atoms): 4 s on 4 vCPUs (AMD EPYC).", "phonopy, phonon dispersion from given force constants (34 atoms): 2 s on 4 vCPUs (AMD EPYC).", "Together these used 18 vCPU-hours."]}}